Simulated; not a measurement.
{"formula": "PbWO4", "space_group": "I4_1/a", "property": "an insulator's quasiparticle gap, as photoemission measures it", "method": {"name": "a repeat of G₀W₀, starting from the crystal as relaxed in r²SCAN", "program": "VASP 6.6.1", "settings": {"start": "r²SCAN"}, "as_run": ["G₀W₀ was repeated only on a coarser k-mesh and with the smaller bases, with no estimate of the repeat's own error. The corrections for finer meshes and for the largest basis are our DFT code's in both results, and are unchecked."], "by_quantity": ["band gap, least direct gap: G₀W₀ from r²SCAN"], "the_first_calculation_in_general": "One step of many-body perturbation theory corrects a starting functional's band edges for screened exchange and correlation. Excitons, phonons and spin–orbit coupling, which usually lower absorption edges, are left out. Started from r²SCAN it averaged 0.1 eV above 24 simple solids' measured gaps, and started from HSE06 0.3, scattering by 0.2. From r²SCAN, shallow filled d levels left gaps too narrow, by 1.4 eV in CuCl and 0.5 in ZnO, probably partly because our basis is incomplete. Our DFT code calculates the quasiparticle levels. Our own scripts extrapolate them in plane waves and k-points, interpolate the corrections onto the crystal's denser bands, and for heavy atoms may estimate spin–orbit coupling from its effect in r²SCAN."}, "caution": "Some of these results are doubtful; see the notes after them.", "structure": {"origin_choice": 2, "cell": {"a": 5.482, "c": 12.029}, "sites": [["Pb", "4a", 0, 0.25, 0.125], ["W", "4b", 0, 0.25, 0.625], ["O", "16f", 0.1412, 0.0182, 0.7073]], "relaxed_in": "r²SCAN", "starting_structure": "a measured one from the Crystallography Open Database"}, "values": {"band_gap_by_G₀W₀_from_r²SCAN_in_eV": 5.15, "least_direct_gap_by_G₀W₀_from_r²SCAN_in_eV": 5.25, "excess_of_the_least_direct_gap_over_the_band_gap_by_G₀W₀_from_r²SCAN_in_eV": 0.09}, "notes_on_the_results": {"notes": ["VASP repeated G₀W₀ from r²SCAN on the ground state's structure, with its own PAW files, on 4 k-points. A band edge lies off that mesh, so the two codes are taken to differ there as they do on it. VASP also repeated the runs that extrapolate the basis, up to a cutoff of 165 eV in the screening, on a coarse mesh. The corrections for finer meshes and higher cutoffs are our DFT code's.", "Band gap by G₀W₀: 5.15 eV with VASP's runs in place of those of our DFT code, against 5.09 from our DFT code alone. The least direct gap is 5.25 eV, against 5.18.", "G₀W₀ was repeated only on a coarser k-mesh and with the smaller bases, with no estimate of the repeat's own error. The corrections for finer meshes and for the largest basis are our DFT code's in both results, and are unchecked."]}, "run_times": {"this_calculation": ["VASP, G₀W₀@r²SCAN quasiparticle energies with their ground state, 3 runs (12 atoms, 4 k-points): from 3.8 min (464 bands, 100 eV screening cutoff) to 4.5 min (928 bands, 165 eV screening cutoff) on 16 vCPUs, summing to 12 min."]}}